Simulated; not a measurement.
{"formula": "La4Ru3C5", "space_group": "C2/m", "property": "electric field gradients and quadrupole couplings", "method": {"name": "r²SCAN", "program": "dft", "known_error": "In our tests on 74 crystals, 83 quadrupole couplings of various elements lay typically 10% from the measured ones, and within 25% four times in five, though small ones can be far off."}, "notes": ["The gradients are for atoms at rest. Vzz is the tensor's principal value of largest size. A coupling is the size of eQVzz/h, for the isotope's tabulated quadrupole moment Q (Stone, IAEA, INDC(NDS)-0833, 2021). A site's number counts its element's sites in the structure's order."], "caution": "Some of these results are doubtful; see the notes after them.", "structure": {"cell": {"a": 12.065, "b": 4.003, "c": 9.916, "beta": 114.46}, "sites": [["La", "4i", 0.1003, 0, 0.3955], ["La", "4i", 0.2583, 0, 0.8363], ["Ru", "2a", 0, 0, 0], ["Ru", "4i", 0.4525, 0, 0.173], ["C", "2b", 0, 0.5, 0], ["C", "4i", 0.309, 0, 0.3863], ["C", "4i", 0.3872, 0, 0.3225]], "relaxed_in": "r²SCAN", "starting_structure": "a calculated one from the Alexandria database"}, "values": {"sites": {"La1": {"Vzz_1e21_V_per_m2": 15.1, "asymmetry": 0.65, "Vzz_axis": "at 44° to its shortest bond (to C)", "isotope": "139La", "quadrupole_coupling_size_MHz": 75.0, "highest_NQR_line_MHz": 15.4}, "La2": {"Vzz_1e21_V_per_m2": -14.0, "asymmetry": 0.86, "Vzz_axis": "towards a neighbouring C", "isotope": "139La", "quadrupole_coupling_size_MHz": 69.6, "highest_NQR_line_MHz": 13.7}, "Ru1": {"Vzz_1e21_V_per_m2": -16.8, "asymmetry": 0.59, "isotope": "101Ru", "quadrupole_coupling_size_MHz": 186, "highest_NQR_line_MHz": 52.8}, "Ru2": {"Vzz_1e21_V_per_m2": -21.7, "asymmetry": 0.51, "isotope": "101Ru", "quadrupole_coupling_size_MHz": 242, "highest_NQR_line_MHz": 69.3}, "C1": {"Vzz_1e21_V_per_m2": 3.1, "asymmetry": 0.11}, "C2": {"Vzz_1e21_V_per_m2": -3.34, "asymmetry": 0.05}, "C3": {"Vzz_1e21_V_per_m2": -4.55, "asymmetry": 0.26}}}, "ground_state": {"method": "r²SCAN", "program": "dft", "energy_above_hull_meV_per_atom": 77, "magnetic_order": "none"}, "notes_on_the_results": {"notes": ["At Ru1, Ru2, C1, C2 and C3, a coarser mesh of k-points may change the gradient by up to a quarter, or by 0.04 × 10²¹ V/m² where it is small.", "Where the asymmetry is near 1, Vzz's sign and axis say little."]}, "run_times": {"this_property": ["r²SCAN single point with electric field gradients, 2 runs (12 atoms): 13 s (432 k-points) and 23 s (972 k-points) on 16 vCPUs (AMD EPYC)."]}}